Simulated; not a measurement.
{"formula": "C4H3CuI2N2", "space_group": "P2_12_12_1", "property": "effective masses", "method": {"name": "r²SCAN+rVV10 without spin–orbit coupling or phonons, as the bare bands' conductivity masses, averaged over each edge's carriers at 300 K", "program": "The DFT code and BoltzTraP2 26.3.1"}, "notes": ["A carrier's mass is the harmonic mean over directions.", "The distance to the next band is the least at one k-point, among the states within 0.1 eV of the edge.", "Spin–orbit coupling on its heavy atoms can change the masses markedly.", "Values are capped at 50 mₑ. A heavier mass is only rough, and the interpolation's noise can make it far too light.", "Coordinates of k are in the reciprocal axes of the conventional cell.", "The remaining notes are on the crystal's structure and ground state.", "Another structure of this formula may hold other molecules, as an isomer does, and then isn't a form of the same compound.", "r²SCAN binds monovalent Cu in halides too weakly against divalent Cu and the metal, by 0.3 to 0.5 eV for each Cu atom in our tests against measurement. So it makes the real CuCl, CuBr and CuI unstable, and halides with less Cu too stable.", "r²SCAN+rVV10 puts Cu's and Ag's filled d levels too high, so such a compound's gap is typically 0.6 to 1.1 eV too narrow, and can close."], "caution": "Some of these results are doubtful; see the notes after them.", "values": {"electron_mass_mₑ": 4.7, "electron_masses_by_direction_mₑ": {"along b": 2.5, "along a": 4.5, "along c": "over 50"}, "electron_density_of_states_mass_mₑ": 6.0, "effective_density_of_conduction_states_at_300_K_per_cm3": 3.7e+20, "conduction_bottom_at": "zone-boundary point k = (0.5, 0, 0)", "distance_to_the_next_conduction_band_eV": 0.0, "hole_mass_mₑ": 1.5, "hole_masses_by_direction_mₑ": {"along a": 0.5, "along b": "over 50", "along c": "over 50"}, "hole_density_of_states_mass_mₑ": 5.2, "effective_density_of_valence_states_at_300_K_per_cm3": 3e+20, "valence_top_at": "Γ", "distance_to_the_next_valence_band_eV": 0.0}, "structure": {"cell": {"a": 4.064, "b": 10.782, "c": 17.498}, "sites": [["Cu", "4a", 0.1599, 0.2206, 0.0474], ["C", "4a", 0.0011, 0.5766, 0.315], ["C", "4a", 0.0361, 0.4713, 0.2704], ["C", "4a", 0.2189, 0.8563, 0.1395], ["C", "4a", 0.2541, 0.9599, 0.0927], ["N", "4a", 0.0728, 0.8604, 0.2068], ["N", "4a", 0.1403, 0.0704, 0.1156], ["H", "4a", 0.0854, 0.6668, 0.2956], ["H", "4a", 0.1543, 0.476, 0.2149], ["H", "4a", 0.1296, 0.045, 0.5369], ["I", "4a", 0.0949, 0.3174, 0.6043], ["I", "4a", 0.1536, 0.1402, 0.9082]], "relaxed_in": "r²SCAN+rVV10", "starting_structure": "a measured one from the Crystallography Open Database"}, "ground_state": {"method": "r²SCAN+rVV10", "program": "dft", "energy_above_hull_meV_per_atom": 299, "magnetic_order": "none"}, "notes_on_the_results": {"notes": ["Electrons, whose edge lies at the zone-boundary point k = (0.5, 0, 0): 2.50 mₑ along b, 4.48 along a and 95 along c, with a harmonic mean of 4.74. Their density-of-states mass, with all bands and valleys, is 5.97 mₑ. Two bands meet at the edge, to within 5 meV.", "Holes, whose edge lies at Γ: 0.50 mₑ along a, 670 along b and 1900 along c, with a harmonic mean of 1.51. Their density-of-states mass, with all bands and valleys, is 5.21 mₑ. Two bands meet at the edge, to within 5 meV.", "With spin–orbit coupling the valence top is at a point near k = (0, 0.17, 0), so the holes' masses may differ from these.", "The gap of these bands, 1.09 eV, is well under HSE06's with spin–orbit coupling, 1.96, so their edges may be other states than the real ones, or have other shapes.", "The remaining notes are on the crystal's structure and ground state.", "Its volume ends 6% smaller than in the measured structure from which it began. The calculation leaves out thermal and zero-point expansion.", "Another structure of this formula, a measured one (COD 4313430) in space group P2_1/c, lies 15 meV per atom below the crystal."], "on_the_method": {"known_error": "We have no test on bands as narrow as its electrons', whose masses depend strongly on the functional, and whose real carriers often hop as small polarons."}}, "run_times": {"this_property": ["r²SCAN+rVV10 single point with band energies, 7 runs (48 atoms, 16 k-points): from 15 s (bands at 1 k-point) to 9.2 min (bands at 320 k-points) on 16 vCPUs, summing to 20 min.", "BoltzTraP2, band interpolation and Boltzmann transport (48 atoms, 10 bands, 306 irreducible k-points): 5 s on 4 vCPUs (AMD EPYC).", "Together these used 5.3 vCPU-hours."]}}